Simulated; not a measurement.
{"formula": "SrGaSn3", "space_group": "C2/m", "property": "optical response and colour of a metal", "method": {"name": "r²SCAN", "program": "dft", "known_error": "In our tests on 21 metals, its reflectance near 633 nm missed the measured one by 4 percentage points in the median, but by 19 to 28 in copper, TiN and AuAl₂, and in an earlier test by 38 in VN."}, "notes": ["The spectrum is that of independent particles, without local fields or spin–orbit coupling. The free electrons' damping isn't calculated, but taken as 0.1 eV. The transitions between bands are smeared by 0.1 eV, and their lifetimes, which would smooth peaks and dips, are left out.", "A reflectance is a flat surface's at normal incidence, and the colour is that of its mirror reflection in daylight. They and ε are means over polarisations. The film is free-standing and has that mean ε, and the sunlight is AM1.5G. The sphere is far smaller than the wavelength, and a value for a range is a mean over photon energy.", "The lowest plasmon is taken as the first energy at which ε₁ rises through zero with an ε₂ under 2, or under 5 if that zero is sharp. The strongest peak of energy loss can lie far higher. Over 8 eV ε₁ often grazes zero, so the plasmon can be many eV wide, and another zero could have counted. Its energy hasn't been tested against measurement.", "The remaining notes are on the crystal's structure and ground state.", "r²SCAN puts grey tin, the reference for Sn, about 0.1 eV per atom too far below white tin, the metal (against the real difference in Mehl et al., arXiv:2010.07168). So a metal's formation energy can be about 0.1 eV too high for each Sn atom, as our fit to measured intermetallics also finds, with a wide scatter. That changes its energy above the hull only where elemental Sn is a competing phase."], "values": {"unscreened_plasma_energy_of_free_electrons_eV": 4.74, "least_unscreened_plasma_energy_over_polarisations_eV": 2.34, "polarisation_of_plasmon_and_onset": "in the direction in which the crystal conducts best", "lowest_plasmon_eV": 12.35, "interband_onset_eV": null, "reflectance_percent": {"450 nm": 64, "550 nm": 65, "633 nm": 65, "650 nm": 66}, "permittivity_at_633_nm": {"ε1": -7.3, "ε2": 23}, "interband_ε2": {"0.5 eV": 88, "0.75 eV": 66, "1 eV": 42, "1.25 eV": 35, "1.5 eV": 27, "2 eV": 22, "3 eV": 16, "5 eV": 4.8}, "plasmonic_quality_−ε1/ε2_at_633_nm": 0.32, "colour_CIELAB": {"L*": 84, "a*": 0, "b*": 1, "C*": 1}, "sunlight_absorbed_by_an_opaque_piece_percent": 33, "daylight_through_a_10_nm_film_percent": 19, "width_of_hyperbolic_range_eV": 0.0, "absorption_of_a_small_sphere_in_water_um2_per_um3": {"400 to 700 nm": 11, "700 to 1350 nm": 3.2}, "mean_interband_ε2_from_800_to_2500_nm": 49}, "structure": {"cell": {"a": 16.853, "b": 5.326, "c": 6.653, "beta": 110.91}, "sites": [["Sr", "4i", 0.1477, 0, 0.2744], ["Ga", "4i", 0.497, 0, 0.1903], ["Sn", "4i", 0.053, 0, 0.7303], ["Sn", "4i", 0.2378, 0, 0.8496], ["Sn", "4i", 0.3696, 0, 0.3932]], "relaxed_in": "r²SCAN", "starting_structure": "a calculated one from the Alexandria database"}, "ground_state": {"method": "r²SCAN", "program": "dft", "energy_above_hull_meV_per_atom": 117, "magnetic_order": "none"}, "notes_on_the_results": {"notes": ["The free electrons' plasma energy is 4.74 eV (6.7 along b, 4.1 at 53° from c and 2.3 at 32° from a). The plasmon is given for light polarised in the direction in which the crystal conducts best. With the transitions between bands, the lowest plasmon lies at 12.35 eV, where that polarisation's ε₁ rises through zero and ε₂, with the free electrons' part, is 0.19.", "For light polarised in the direction in which the crystal conducts best, the ε₂ of the transitions between bands is already over 1 at 0.3 eV, the lowest energy that is looked at, so no onset is given. A clear window, in which it stays under 1 just above the plasmon, is looked for only where the plasmon lies under 5 eV.", "At 633 nm, by axis, ε is −20 + 18i along b, −10 + 27i at 49° from c and 8.7 + 24i at 28° from a. Depending on the polarisation, the reflectance runs from 53 to 77%, a contrast of 24 points.", "The absorption of a small sphere of it in water has no strong, clear peak between 0.5 and 5 eV, but rises to 93 μm² per μm³ by 5 eV. The sphere's plasmon needs ε₁ near −3.5 and a small ε₂.", "From 0.43 eV to 2.98 eV, ε₁ is negative for one polarisation and positive for another. But to count as hyperbolic it has to be larger in size than ε₂ in both, and no such range is 0.05 eV wide. Within that stretch it comes nearest at 1.12 eV, where ε is −55 + 47i along b and 16 + 22i at 32° from a."]}, "run_times": {"this_property": ["r²SCAN single point with independent-particle optics (10 atoms, 243 k-points, 154 bands, k·p interpolation between the k-points): 73 s on 16 vCPUs (Intel Xeon)."]}}